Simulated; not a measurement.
{"formula": "Ca2MgIr3Si4", "space_group": "P-4m2", "property": "electric field gradients and quadrupole couplings", "method": {"name": "r²SCAN", "program": "dft", "known_error": "These runs use's own PAW data, which differ from the ground state's."}, "notes": ["The gradients are for atoms at rest. Vzz is the tensor's principal value of largest size. A coupling is the size of eQVzz/h, for the isotope's tabulated quadrupole moment Q (Stone, IAEA, INDC(NDS)-0833, 2021). A site's number counts its element's sites in the structure's order.", "Spin–orbit coupling is left out, which can move the gradients at and beside Ir. In our tests it moved some heavy elements' by next to nothing, and Bi's in Bi₂Se₃ by over half."], "caution": "Some of these results are doubtful; see the notes after them.", "values": {"sites": {"Ca": {"Vzz_1e21_V_per_m2": 1.57, "asymmetry": 0.33, "isotope": "43Ca", "quadrupole_coupling_size_MHz": 1.55, "highest_NQR_line_MHz": 0.329}, "Mg": {"Vzz_1e21_V_per_m2": 1.12, "asymmetry": 0.0, "isotope": "25Mg", "quadrupole_coupling_size_MHz": 5.4, "highest_NQR_line_MHz": 1.62}, "Ir1": {"Vzz_1e21_V_per_m2": -6.97, "asymmetry": 0.0, "Vzz_axis": "along c", "isotope": "191Ir", "quadrupole_coupling_size_MHz": 138, "highest_NQR_line_MHz": 68.8}, "Ir2": {"Vzz_1e21_V_per_m2": -9.03, "asymmetry": 0.67, "Vzz_axis": "along c (towards a neighbouring Si)", "isotope": "191Ir", "quadrupole_coupling_size_MHz": 178, "highest_NQR_line_MHz": 95.5}, "Si1": {"Vzz_1e21_V_per_m2": -2.06, "asymmetry": 0.0}, "Si2": {"Vzz_1e21_V_per_m2": -1.72, "asymmetry": 0.0}, "Si3": {"Vzz_1e21_V_per_m2": -1.26, "asymmetry": 0.39}}}, "structure": {"cell": {"a": 4.113, "c": 10.29}, "sites": [["Ca", "2g", 0, 0.5, 0.2582], ["Mg", "1a", 0, 0, 0], ["Ir", "1b", 0.5, 0.5, 0], ["Ir", "2g", 0, 0.5, 0.6228], ["Si", "1c", 0.5, 0.5, 0.5], ["Si", "1d", 0, 0, 0.5], ["Si", "2g", 0, 0.5, 0.855]], "relaxed_in": "r²SCAN", "starting_structure": "a calculated one from the Alexandria database"}, "ground_state": {"method": "r²SCAN", "program": "dft", "energy_above_hull_meV_per_atom": 115, "magnetic_order": "none"}, "notes_on_the_results": {"notes": ["By Löwdin's projections in the DFT code, Ir1's d orbitals hold 8.21 electrons, and dxy + dx²−y² − (dxz + dyz)/2 − dz² is +0.01, with z along the axis of Vzz; Ir2's d orbitals hold 8.18 electrons, and dxy + dx²−y² − (dxz + dyz)/2 − dz² is +0.02, with z along the axis of Vzz. These counts move charge from anions to cations, so they compare only between sites with like neighbours, and to about 0.03 electron. A positive imbalance makes Vzz more positive, but uneven p orbitals, which aren't counted, often outweigh it.", "The gradient at Ir1 and Ir2 is less sure than the known error says.", "At Ca, Mg, Si1, Si2 and Si3, a coarser mesh of k-points may change the gradient by up to a quarter, or by 0.04 × 10²¹ V/m² where it is small."]}, "run_times": {"this_property": ["r²SCAN single point with electric field gradients (10 atoms, 2,250 k-points): 2.4 min on 4 vCPUs (Intel Xeon).", "r²SCAN single point with electric field gradients on a coarser k-mesh as a check (10 atoms, 1,024 k-points): 29 s on 4 vCPUs (Intel Xeon).", "r²SCAN single point (10 atoms, 486 k-points): 26 s on 4 vCPUs (AMD EPYC).", "Together these used 13 vCPU-minutes."]}}